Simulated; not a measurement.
{"formula": "In7AlAs8", "space_group": "F-43m", "property": "point defect", "of": {"defect": "Sn on In's site", "site": ["In", "4a", 0, 0, 0]}, "method": {"name": "r²SCAN+rVV10 supercell at one k-point, searched from several starting structures in PBEsol, corrected for its size, and set against HSE06's band edges", "program": "VASP 6.6.1, with our DFT code for the band edges and the permittivity, and pydefect 0.10.1 for the correction", "known_error": "Twenty donors' levels were 0.15 eV from measured ones on average, but the seven deeper than 0.1 eV were 0.4 off and the worst 1.4; formation energies were 0.5 eV off for Schottky and Frenkel pairs, nearly all in halides, and a like calculation of neutral oxygen vacancies was 0.8 eV off."}, "caution": "Some of these results are doubtful; see the notes after them.", "structure": {"cell": {"a": 12.055}, "sites": [["In", "4a", 0, 0, 0], ["In", "24g", 0.0007, 0.25, 0.25], ["Al", "4b", 0.5, 0.5, 0.5], ["As", "16e", 0.3804, 0.3804, 0.3804], ["As", "16e", 0.875, 0.875, 0.875]], "relaxed_in": "r²SCAN+rVV10", "starting_structure": "an ordered model of a disordered alloy, made by putting other elements into a structure from the Materials Project or the Crystallography Open Database and relaxing it with the learned potential PET-OMat"}, "values": {"host_band_gap_eV": 0.69, "stable_charges": [1, 0], "transition_levels": [{"charges": "+1/0", "above_valence_band_eV": 0.69, "below_conduction_band_eV": 0.0, "kind": "shallow donor"}], "formation_energy_with_fermi_level_at_valence_band_top_eV": {"+1": -0.6, "0": 0.09}, "formation_energy_with_fermi_level_in_mid_gap_eV": -0.25, "growth_for_these_energies": {"favours_the_defect": "most", "chemical_potentials_from_elements_at_0_K_eV": {"Sn": -0.07, "In": -0.62}, "in_equilibrium_with": ["the phases into which the crystal would decompose, in its place", "solid InAlAs₂ from Alexandria", "solid SnAs from the Materials Project"]}}, "ground_state": {"method": "r²SCAN+rVV10", "program": "our DFT code", "energy_above_hull_meV_per_atom": 8, "magnetic_order": "none"}, "notes_on_the_results": {"notes": ["Charges from +1 to −1 were calculated, in a supercell of 64 atoms whose images lie 12.1 Å apart. There, at one mean-value k-point, away from Γ, VASP relaxed eight defect structures with PBEsol, and then, with r²SCAN+rVV10, the best at each charge that the defect held. A relaxation stops, often at its first step in the second functional, once it is predicted to gain under 4 meV more in the first or 8 meV in the second, and that gain is counted. One that runs out of steps may have up to 50 meV left. The size correction (after Kumagai and Oba) uses a static permittivity of 13.7, from our DFT code's perturbation theory with r²SCAN. That functional gives this crystal a direct gap of only 0.43 eV, so the permittivity is a rough one, from a coarse k-mesh that avoids the points of high symmetry. Of two sites it is on the one that is lowest at a charge of +1, by 0.08 eV in PBEsol. Its other charges were started only there, and on another site its levels may differ.", "Aligned by the mean electrostatic potential, HSE06's valence-band top lies 0.15 eV below r²SCAN+rVV10's, and its conduction-band bottom 0.14 eV above r²SCAN+rVV10's, whose gap is 0.40 eV with the supercell's settings. Unless it is said below, a deep level stays put while those edges move, so its depth changes by that edge's shift.", "The level (+1/0) is shallow: no deeper state of its electron was found by a search that began in PBEsol, and a hydrogen-like model with a calculated band mass of 0.059 free-electron masses binds it by under 0.01 eV.", "At a charge of +1, it has 4 As at 2.61 Å, where In had 4 As at 2.61 Å.", "These energies put the crystal 8 meV per atom above its competing phases of other formulas, which is within the functional's error, so it is taken as level with them, which narrows the chemical potentials' range or fixes them.", "With the Fermi level less than 0.60 eV above the valence-band top its energy is below zero, so it would form until it had pushed the Fermi level back.", "A DX centre isn't ruled out, since the search has missed that deep state of charge −1 in other such donors. With so narrow a gap in r²SCAN the bands are far from parabolic, so the band mass is rough, and so is a shallow level's depth. Only the nearest neighbours are listed, so longer bonds may be left out.", "The remaining notes are on the crystal's structure and ground state.", "In r²SCAN+rVV10, a gap as narrow as this crystal's is often half the real one, or less."]}, "run_times": {"this_property": ["Our DFT code, r²SCAN single point, 2 runs (16 atoms): 6 s (3×3×3 k-mesh) and 12 s (5×5×5 k-mesh) on 4 vCPUs (AMD EPYC).", "Our DFT code, r²SCAN single point with band energies (16 atoms, 4×4×4 k-mesh, bands at 32 k-points): 15 s on 16 vCPUs (AMD EPYC).", "Our DFT code, r²SCAN single point with band energies, 2 runs (16 atoms, 4×4×4 k-mesh): 10 s (bands at 2 k-points) and 15 s (bands at 4 k-points) on 4 vCPUs (AMD EPYC).", "Our DFT code, HSE06 single point (16 atoms, 4×4×4 k-mesh): 91 s on 16 vCPUs (AMD EPYC).", "Our DFT code, r²SCAN DFPT permittivity and Born charges with their ground state (16 atoms, 3×3×3 k-mesh): 1.9 min on 16 vCPUs (AMD EPYC).", "Our DFT code, r²SCAN DFPT Γ-point phonons with their ground state (16 atoms, 3×3×3 k-mesh): 11 min on 16 vCPUs (AMD EPYC).", "pydefect, finite-size charge corrections, 7 runs: 2 to 3 s each on 4 vCPUs (AMD EPYC), summing to 20 s.", "Its runs, timed or not, include those on the perfect crystal, and any on an element, but not those behind its hull of competing phases."]}}